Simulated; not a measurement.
{"formula": "C11H10N2O2", "space_group": "Cc", "property": "Bader charges", "method": {"name": "r²SCAN+rVV10, with Bader's analysis of the density", "program": "our DFT code", "known_error": "In our tests on over 100 crystals, our DFT code's and VASP's mean charges of an element differed by 0.01 e in the median, and by about 0.3 e at most, in perchlorates, where our DFT code's match a calculation with all the electrons."}, "notes": ["Sites are numbered by element in the order of the structure's list, and are given only where an element's atoms differ by 0.05 e or more.", "A Bader charge is not an oxidation state: in a salt it's usually smaller, and in an alloy it also counts how the atoms share the space.", "Our own script averages the atoms' charges, and gives any maximum of the density on a bond between two like atoms of a non-metal or metalloid to those atoms.", "The remaining notes are on the crystal's structure and ground state.", "In a crystal of molecules, the gap in r²SCAN+rVV10 was typically 35 to 45% narrower than by G₀W₀ in our tests."], "values": {"mean_charges_e": {"C": 0.38, "H": 0.08, "O": -1.18, "N": -1.28}, "charges_of_unlike_sites_e": {"C1": 1.76, "C2": 0.42, "C3": -0.02, "C4": 0.56, "C5": 0.55, "C6": 0.44, "C7": 0.0, "C8": -0.01, "C9": 0.51, "C10": -0.03, "C11": -0.03, "H1": 0.07, "H2": 0.08, "H3": 0.09, "H4": 0.06, "H5": 0.08, "H6": 0.09, "H7": 0.1, "H8": 0.07, "H9": 0.05, "H10": 0.07}, "mean_basin_volumes_Å3": {"C": 9.8, "H": 6.3, "O": 13.8, "N": 16.2}}, "structure": {"cell": {"a": 8.408, "b": 18.766, "c": 6.94, "beta": 121.6}, "sites": [["C", "4a", 0, 0.0278, 0], ["C", "4a", -0.0133, 0.2083, 0.3874], ["C", "4a", 0.147, 0.4785, 0.3865], ["C", "4a", 0.2524, 0.4605, 0.9226], ["C", "4a", 0.2359, 0.4142, 0.4102], ["C", "4a", 0.2732, 0.0933, 0.1162], ["C", "4a", 0.3081, 0.1246, 0.9621], ["C", "4a", 0.3326, 0.123, 0.3265], ["C", "4a", 0.4021, 0.1899, 0.0177], ["C", "4a", 0.4263, 0.1877, 0.3785], ["C", "4a", 0.4607, 0.222, 0.226], ["H", "4a", -0.0192, 0.1922, 0.2333], ["H", "4a", 0.0307, 0.2269, 0.7706], ["H", "4a", 0.0034, 0.4812, 0.3426], ["H", "4a", 0.1297, 0.2034, 0.5307], ["H", "4a", 0.1923, 0.4078, 0.9057], ["H", "4a", 0.1635, 0.3638, 0.384], ["H", "4a", 0.2547, 0.1006, 0.7973], ["H", "4a", 0.302, 0.0964, 0.442], ["H", "4a", 0.3943, 0.3253, 0.9143], ["H", "4a", 0.4729, 0.2123, 0.5406], ["O", "4a", 0.1814, 0.0278, 0.0597], ["O", "4a", 0.4262, 0.219, 0.8557], ["N", "4a", 0.4306, 0.4627, 0.9804], ["N", "4a", 0.4137, 0.4102, 0.4662]], "relaxed_in": "r²SCAN+rVV10", "starting_structure": "a measured one from the Crystallography Open Database"}, "ground_state": {"method": "r²SCAN+rVV10", "program": "our DFT code", "energy_above_hull_meV_per_atom": 258, "magnetic_order": "none"}, "notes_on_the_results": {"notes": ["The remaining notes are on the crystal's structure and ground state.", "Its volume ends 7% smaller than in the measured structure from which it began. The calculation leaves out thermal and zero-point expansion."]}, "run_times": {"this_property": ["Our DFT code, r²SCAN+rVV10 single point with Bader charges (50 atoms, 90 k-points): 52 s on 16 vCPUs (Intel Xeon)."]}}